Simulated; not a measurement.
{"formula": "HgCl", "space_group": "I4/mmm", "property": "an insulator's gap by self-consistent GW, the same whatever the starting functional", "method": {"name": "QSGW, starting from the crystal as relaxed in r²SCAN+rVV10", "program": "VASP 6.6.1; our DFT code", "as_run": ["QSGW, by VASP on top of our DFT code's G₀W₀, on the structure that r²SCAN+rVV10 relaxed in our DFT code, without spin–orbit coupling or phonons. Starting from HSE06, the levels and orbitals are iterated in both G and the screening."], "by_quantity": ["band gap, least direct gap: QSGW"], "in_general": "Quasiparticle self-consistent GW iterates the levels and orbitals until they reproduce themselves, so it doesn't depend on the starting functional. Its screening lacks the attraction between electrons and holes and is too weak, so its gaps were 0.55 eV wider than measured ones on average over 154 crystals (Großmann and colleagues, 2025). Spin–orbit coupling and phonons, which both narrow gaps, are left out. Our DFT code calculates the first step and VASP the further cycles. Our own scripts extrapolate the first step in plane waves and k-points, add the cycles' change, corrected for their coarse mesh, and interpolate onto denser bands."}, "notes": ["QSGW, by VASP on top of our DFT code's G₀W₀, on the structure that r²SCAN+rVV10 relaxed in our DFT code, without spin–orbit coupling or phonons. Starting from HSE06, the levels and orbitals are iterated in both G and the screening.", "Spin–orbit coupling on Hg can narrow the gap by tenths of an eV or more where its p or d states form a band edge, above all a degenerate one."], "structure": {"cell": {"a": 4.411, "c": 11.014}, "sites": [["Hg", "4e", 0, 0, 0.1161], ["Cl", "4e", 0, 0, 0.3389]], "relaxed_in": "r²SCAN+rVV10", "starting_structure": "a measured one from the Crystallography Open Database"}, "values": {"band_gap_by_QSGW_in_eV": 4.55, "least_direct_gap_by_QSGW_in_eV": 5.02}, "notes_on_the_results": {"notes": ["Band gap by QSGW: 4.55 eV, indirect, from the zone-boundary point k = (0.5, 0, 0.5) to a point near k = (0, 0, 0.73). The least direct gap is 5.02 eV, at the zone-boundary point k = (0, 0, 1). Here k is in the reciprocal axes of the conventional cell.", "Between the two edge states HSE06 gives a gap of 3.31 eV, one step of GW from it gives 4.25 and QSGW gives 4.55."], "on_the_method": {"caveats": ["The numerical error is about ±0.13 eV, its largest part from the first step's extrapolations."], "uncertainty_of_the_calculation": {"band gap": "0.13 eV"}}}, "run_times": {"this_calculation": ["Our DFT code, G₀W₀@HSE06 quasiparticle energies with their ground state, 2 runs (4 atoms, 270 bands, 100 eV screening cutoff): 2.5 min (32 k-points) and 6.5 min (4×4×4 k-mesh) on 4 vCPUs (Intel Xeon).", "Our DFT code, G₀W₀@r²SCAN quasiparticle energies with their ground state, 4 runs (4 atoms, 16 k-points): from 46 s (270 bands, 100 eV screening cutoff) to 11 min (1,047 bands, 260 eV screening cutoff) on 4 vCPUs (Intel Xeon), summing to 16 min.", "Our DFT code, r²SCAN+rVV10 single point with band energies, 2 runs (4 atoms, 75 k-points): 3 s (bands at 3 k-points) and 8 s (bands at 5 k-points) on 4 vCPUs (Intel Xeon)."]}}